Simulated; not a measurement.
{"formula": "NiCrSe2", "space_group": "P2_1/c", "property": "magnetic ground state among collinear orders", "method": {"name": "r²SCAN+rVV10", "program": "dft", "known_error": "On metals of V to Ni other than oxides and halides in our tests, it told rightly whether a magnet has a net moment or is an antiferromagnet in 82 of 96, made strong magnets' net moments 14% too large on average, and gave moments to 13 of 22 that have no magnetic order. Its competing phases and elements may have used any of our builds. Put on one zero, their energies agreed within 0.13 meV per atom in nine of ten, but about one magnetic run in fifty ended in another state."}, "notes": ["The moments are spins alone, and a site's is that within a sphere whose radius is about 0.4 of its atom's shortest bond.", "A label such as Se1 counts that element's sites, in the structure's order.", "Plain r²SCAN's moments in the antiferromagnetic metals that we tested were about right where the measured ones are large, but 1 to 2 μB too high where those are about 2 μB or less. Plain r²SCAN also gives moments, small or large, to many metals that have no magnetic order."], "caution": "Some of these results are doubtful; see the notes after them.", "values": {"magnetic_order": "antiferromagnetic", "kind_of_order_is_decided_in_this_method": true, "net_moment_μB_per_formula_unit": 0.0, "site_moments_μB": {"Ni": [0.72, -0.72], "Cr": [3.03, -3.03], "Se1": [0.18, -0.18], "Se2": [0.16, -0.16]}, "list_of_orders": [{"order": "the ground state's order (spins opposed in none of the Cr–Cr pairs at 3.09 Å, none at 3.20 Å, none at 4.68 Å and all at 6.05 Å)", "energy_meV_per_magnetic_atom": -4.8}, {"order": "parallel spins on Cr with Ni opposed", "energy_meV_per_magnetic_atom": 0}, {"order": "spins opposed in all of the Cr–Cr pairs at 3.09 Å, all at 3.20 Å, none at 4.68 Å and none at 6.05 Å (0.1 μB on Ni)", "energy_meV_per_magnetic_atom": 32}, {"order": "spins opposed in all of the Cr–Cr pairs at 3.09 Å, all at 3.20 Å, none at 4.68 Å and all at 6.05 Å (0.1 μB on Ni)", "energy_meV_per_magnetic_atom": 33}]}, "structure": {"cell": {"a": 7.36, "b": 6.107, "c": 7.746, "beta": 119.26}, "sites": [["Ni", "4e", 0.141, 0.1362, 0.0662], ["Cr", "4e", 0.034, 0.5343, 0.8207], ["Se", "4e", 0.2033, 0.7482, 0.1445], ["Se", "4e", 0.3088, 0.2483, 0.3948]], "relaxed_in": "r²SCAN+rVV10", "starting_structure": "a calculated one from the Alexandria database"}, "ground_state": {"method": "r²SCAN+rVV10", "program": "dft", "energy_above_hull_meV_per_atom": 153}, "notes_on_the_results": {"notes": ["By their coarse meshes of k-points, the list's energies can be several meV off.", "Spins are parallel out to 2.46 Å, and opposed in all of the Cr–Ni pairs at 2.67 Å and in all at 2.69 Å.", "This is the lowest state found from 52 collinear starts. The list's distances and energies, per Ni or Cr atom, are from rougher runs with fewer k-points, on the structure relaxed from parallel spins. With the two compared states relaxed and with the full k-points, this state lies 5.1 meV per Ni or Cr atom below the state whose large Cr spins are parallel. The list leaves out further states, from +47 up.", "The ground state's bands, in r²SCAN+rVV10, touch or overlap only slightly, and that functional can close a real gap."]}}